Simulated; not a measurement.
{"formula": "Ag2Al2SeS3", "space_group": "C2", "property": "pair of antisites", "of": {"defect": "Ag and Al on each other's sites", "charge": 0}, "method": {"name": "r²SCAN supercell, relaxed in a fixed cell", "program": "our DFT code", "known_error": "It wasn't checked against measurement; in our tests larger cells changed it by up to 0.52 eV, and may change it by more where the two atoms aren't neighbours or leave their sites."}, "notes": ["Two nearby atoms of unlike elements, from among Ag and Al, were exchanged in a supercell of 64 atoms that repeats every 11.7 Å, and all atoms were relaxed in the fixed cell.", "Only the neutral defect was calculated, though in a crystal with a gap a charged one may cost less.", "The remaining notes are on the crystal's structure and ground state.", "r²SCAN puts Cu's and Ag's filled d levels too high, so such a compound's gap is typically 0.6 to 1.1 eV too narrow, and can close."], "values": {"energy_to_exchange_two_nearby_atoms_eV": 1.91}, "structure": {"cell": {"a": 11.923, "b": 5.751, "c": 5.847, "beta": 118.53}, "sites": [["Ag", "4c", 0.1339, 0, 0.871], ["Al", "4c", 0.127, 0.5177, 0.3822], ["Se", "2a", 0, 0.2957, 0], ["S", "2b", 0, 0.7198, 0.5], ["S", "4c", 0.2508, 0.267, 0.7026]], "relaxed_in": "r²SCAN", "starting_structure": "a calculated one from the Open Quantum Materials Database"}, "ground_state": {"method": "r²SCAN", "program": "our DFT code", "energy_above_hull_meV_per_atom": 3, "magnetic_order": "none"}, "repeats": [{"of": "a swap", "report": ["Swap, by VASP in r²SCAN, with the atoms where our DFT code left them: 1.92 eV.", "It ran on the relaxation's k-points, where it gave 1.92 eV, and takes the first calculation's correction for finer ones. Its own bands weren't checked for crowding by electrons or holes.", "The repeat keeps the first calculation's atoms and supercell, so it doesn't show whether a lower form was missed, or test the supercell's size."]}], "notes_on_the_results": {"notes": ["The cheapest pair is Ag–Al (4.10 Å), whose exchange takes 1.91 eV.", "The mean distance to the atoms that were nearest to each site goes from 2.59 to 2.34 Å with Al on Ag's site (1 Se and 3 S, which end at 2.22 to 2.46 Å) and from 2.29 to 2.54 Å with Ag on Al's site (1 Se and 3 S, which end at 2.47 to 2.67 Å).", "The crystal's gap in r²SCAN is 2.31 eV, and the swap leaves 4.0 electrons in it, about 0.5 eV above the valence band. Further filled levels lie up to about 0.2 eV above the valence band.", "A learned potential (PET-OMat) gave DFT its first guesses, and found no other low minimum by pushing the atoms around this pair, leaving aside any in which it goes back. Also relaxed: Ag–Al (3.96 Å), 0.07 eV higher; Ag–Al (3.89 Å), 0.11 eV higher; Ag–Al (3.79 Å), 0.15 eV higher; Ag–Al (4.25 Å), 0.17 eV higher; Ag–Al (3.91 Å), 0.17 eV higher; Ag–Al (4.04 Å), 0.20 eV higher."]}, "run_times": {"this_property": ["The learned potential PET-OMat, relaxations of a supercell with an antisite pair (64 atoms, 7 defect positions): 83 s on 16 vCPUs (AMD EPYC).", "Our DFT code, r²SCAN relaxation in a fixed cell, 8 runs (64 atoms, 5 k-points): from 26 s to 36 s (both of those: 5 steps) on 16 vCPUs (AMD EPYC), summing to 4.0 min.", "Our DFT code, r²SCAN single point, 17 runs (64 atoms): from 30 s (5 k-points, spin-polarised) to 52 s (20 k-points) on 16 vCPUs (AMD EPYC), summing to 10 min.", "Our DFT code, r²SCAN single point, 2 runs (8 atoms): 10 s (40 k-points) and 26 s (160 k-points) on 4 vCPUs.", "Together these used 4.2 vCPU-hours.", "Its runs, timed or not, include those on the perfect crystal."]}}